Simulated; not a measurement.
{"formula": "Cs2PtBr6", "space_group": "Fm-3m", "property": "orbital make-up of the electronic states", "method": {"name": "r²SCAN+rVV10, with Löwdin's projections of the states", "program": "our DFT code", "known_error": "In our tests on 61 crystals, our DFT code and VASP agreed within 0.05 eV on a centre and 1 point on a share nine times in ten, but another choice of orbitals often changes a share by 10 to 60% of itself, and typically moves a centre by 0.1 eV, or by 0.3 for an early metal's d and 0.7 for a metal's p."}, "notes": ["Our DFT code projects the states on free atoms' orbitals, made orthogonal by Löwdin's method, and our own script averages over energy, so counts and shares are approximate.", "A shell's centre is the mean energy of the middle 80% of its filled states, over all its element's atoms, and its marks are the means around their 10% and 90% points. Its count includes its share of the bonds, so a formally empty shell has one too.", "Energies are from the valence-band top, and states are counted down to −12 eV, or −17 for Cs 5p and Br 4p. A shell may have gaps between its marks, so its centre is a mean and needn't be a level. Weight in a distant band can pull a mark far out, and the centre too.", "The shares of the highest filled and the lowest empty state are means over any states that are degenerate with them. Those within 0.3 eV can differ, since a flatter band nearby can outweigh that state.", "The rest of the states lies in shells that aren't named, such as most elements' outer s, or in no orbital, as between the atoms. Most metals' empty p shells aren't projected on, so their neighbours' counts and shares take in part of that weight.", "The empty d shell of Cs isn't projected on, so the other atoms' shares take in part of that weight.", "These states are calculated without spin–orbit coupling, which would split Br 4p, Cs 5p and Pt 5d.", "The remaining notes are on the crystal's structure and ground state.", "In our tests on compounds of Rh, Ir, Pd, Pt or Au with oxygen or a halogen, the gap in r²SCAN+rVV10 was typically 30 to 50% narrower than HSE06's, which may itself be too wide."], "structure": {"cell": {"a": 10.586}, "sites": [["Cs", "8c", 0.25, 0.25, 0.25], ["Pt", "4a", 0, 0, 0], ["Br", "24e", 0.2353, 0, 0]], "relaxed_in": "r²SCAN+rVV10", "starting_structure": "a calculated one from the Materials Project"}, "values": {"filled_shells": {"Cs 5p": {"electrons_per_atom": 6.0, "centre_eV": -6.34, "lower_mark_eV": -6.4, "upper_mark_eV": -6.0}, "Pt 5d": {"electrons_per_atom": 8.3, "centre_eV": -3.22, "lower_mark_eV": -4.4, "upper_mark_eV": -0.4}, "Br 4p": {"electrons_per_atom": 5.4, "centre_eV": -1.42, "lower_mark_eV": -4.1, "upper_mark_eV": -0.3}}, "shares_within_0.3_eV_of_the_valence_band_top_percent": {"Br 4p": 87, "Pt 5d": 12, "the rest": 1}, "shares_within_0.3_eV_of_the_conduction_band_bottom_percent": {"Br 4p": 56, "Pt 5d": 38, "the rest": 6}, "shares_of_the_highest_filled_state_percent": {"Br 4p": 100}, "shares_of_the_lowest_empty_state_percent": {"Br 4p": 54, "Pt 5d": 39, "the rest": 7}}, "ground_state": {"method": "r²SCAN+rVV10", "program": "our DFT code", "energy_above_hull_meV_per_atom": 0, "magnetic_order": "none"}, "notes_on_the_results": {"notes": ["The highest energy at which Cs 5p holds most of the states is −6.25 eV, and the next band begins 1.25 eV above that."]}, "run_times": {"this_property": ["Our DFT code, r²SCAN+rVV10 single point with density of states (9 atoms, 4×4×4 k-mesh, 9×9×9 k-mesh for the density of states): 8 s on 16 vCPUs (AMD EPYC)."]}}